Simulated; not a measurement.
{"formula": "Pb2ZrTiO6", "space_group": "R3m", "property": "a dopant's or impurity's charge states, levels and formation energy", "of": {"defect": "Sn on Zr's site"}, "series": ["Guests on Zr's site in Pb2ZrTiO6 (R3m)", "Sn on Zr's site in different crystals"], "results": {"r²SCAN": {"method": {"name": "r²SCAN supercell at one k-point, searched from several starting structures in PBEsol, corrected for its size, and set against HSE06's band edges", "program": "VASP 6.6.1 for the supercells and the alignment of the band edges, and our DFT code for the host's permittivities, gap in HSE06 and competing phases, with our own scripts for the search, the relaxations and the size correction", "known_error": "As it's run here, against 16 measured levels of s and p elements on a site (12 in Si or Ge), this method was 0.09 eV off on average, or 7% of the gap (34% at worst), where guessing mid-gap is 31% off. That passed our mark. It gave no value for 2 more. The tests of the method as it's run here weren't blind: the calculation, and our rules for which values count, were refined after results on those cases had been seen, though nothing was fitted to them. Formation energies were checked only for 8 interstitial 3d metals in Si, and were 0.43 eV (16%) from measured ones on average, and mostly too low.", "formation_energies": "They are VASP's, and aren't shifted to our DFT code's, since no repeat in that code gave one. Only one of the host's elements is set by our DFT code's formation energy of the host. VASP's PAW files here are lighter, and on 247 binary compounds such files' formation energies differed from our DFT code's by 2% on average, but by up to 0.6 eV an ion in oxides."}, "values": {"stable_charges": null, "transition_levels": null, "formation_energy_with_fermi_level_at_valence_band_top_eV": null, "formation_energy_with_fermi_level_in_mid_gap_eV": null}}, "HSE06": {"method": {"name": "HSE06 supercell at one k-point, with the atoms relaxed from where r²SCAN left them after a search in PBEsol, and corrected for its size", "program": "Our DFT code, after the semilocal runs in VASP 6.6.1, with our own scripts for the search, the relaxations and the size correction", "known_error": "As it's run here, against 18 measured levels of s and p elements on a site (13 in Si or Ge), this method was 0.08 eV off on average, or 9% of the gap (36% at worst), and mostly too high, where guessing mid-gap is 32% off. That passed our mark. The tests of the method as it's run here weren't blind: the calculation, and our rules for which values count, were refined after results on those cases had been seen, though nothing was fitted to them."}, "values": {"stable_charges": null, "transition_levels": null}}, "DD-RSH-CAM": {"method": {"name": "DD-RSH-CAM supercell at one k-point, with the atoms relaxed from where r²SCAN left them after a search in PBEsol, and corrected for its size", "program": "Our DFT code, after the semilocal runs in VASP 6.6.1, with our own scripts for the search, the relaxations and the size correction", "known_error": "As it's run here, against 16 measured levels of s and p elements on a site (13 in Si or Ge), this method was 0.10 eV off on average, or 10% of the gap (42% at worst), and mostly too high, where guessing mid-gap is 31% off. That passed our mark. It gave no value for 2 more. The tests of the method as it's run here weren't blind: the calculation, and our rules for which values count, were refined after results on those cases had been seen, though nothing was fitted to them."}, "values": {"stable_charges": null, "transition_levels": null}}}, "agreement": "No functional gave this defect settled charges or levels, so there are none to compare.", "explaining_quantities": {"about": "These are for the first supercell, and the charges that came out stable, except those whose energy is only an estimate. Each functional relaxes from the last one's structure, and stops once it's predicted to gain under 8 meV more (16 in r²SCAN, after its first step), so distances may be a few hundredths of an Å off its own minimum, or still the last one's. One k-point can split bonds that should be equal, by as much as 6% for a soft centre in a narrow gap, and so a splitting of that size doesn't show a real distortion. A guest's move off its site may be false too. Orbitals are Kohn–Sham ones at the supercell's one k-point, which misses the band edges, and count from that functional's own valence-band top with no correction for the cell's charge, so they aren't transition levels. The nearest atoms needn't all be bonded.", "host_band_edges_on_r²SCAN's_structure_with_the_mean_potentials_aligned": {"r²SCAN": {"valence_band_top_eV": 0.0, "conduction_band_bottom_eV": 2.99}, "HSE06": {"valence_band_top_eV": -0.43, "conduction_band_bottom_eV": 3.45}}, "r²SCAN": {"moments_and_shares": "within VASP's atomic spheres", "nearest_atoms_of_the_replaced_atom_Å": {"O": [2.02, 2.02, 2.02, 2.19, 2.19, 2.2]}, "by_charge": {"+1": {"is_settled": false, "nearest_atoms_Å": {"O": [2.02, 2.05, 2.07, 2.08, 2.08, 2.12]}, "guest_off_its_site_Å": 0.15, "largest_move_of_a_host_atom_Å": 0.25, "percent_of_the_trapped_carrier_on_the_guest": 0}, "0": {"is_settled": false, "nearest_atoms_Å": {"O": [2.03, 2.03, 2.03, 2.07, 2.1, 2.17]}, "guest_off_its_site_Å": 0.11, "largest_move_of_a_host_atom_Å": 0.31, "the_cell's_moment_μB": 0, "highest_filled_orbital": {"eV": -0.23, "percent_on_the_guest": 0}, "lowest_empty_orbital": {"eV": 3.07, "percent_on_the_guest": 1}}, "-2": {"is_settled": false, "nearest_atoms_Å": {"O": [2.2, 2.23, 2.24, 2.35, 2.36, 2.4]}, "guest_off_its_site_Å": 0.19, "largest_move_of_a_host_atom_Å": 0.57, "the_cell's_moment_μB": 0, "highest_filled_orbital": {"eV": 1.94, "percent_on_the_guest": 30}, "lowest_empty_orbital": {"eV": 3.17, "percent_on_the_guest": 0}}}}, "HSE06": {"moments_and_shares": "Hirshfeld's and Voronoi's, in our DFT code", "nearest_atoms_of_the_replaced_atom_Å": {"O": [2.0, 2.01, 2.01, 2.21, 2.21, 2.22]}, "by_charge": {"+4": {"is_settled": false, "nearest_atoms_Å": {"O": [1.99, 2.01, 2.02, 2.06, 2.14, 2.17]}, "guest_off_its_site_Å": 0.37, "largest_move_of_a_host_atom_Å": 1.61, "the_cell's_moment_μB": 0, "highest_filled_orbital": {"eV": -0.15, "percent_on_the_guest": 0}, "lowest_empty_orbital": {"eV": 2.22, "percent_on_the_guest": 1}}, "0": {"is_settled": false, "nearest_atoms_Å": {"O": [2.02, 2.02, 2.03, 2.09, 2.11, 2.19]}, "guest_off_its_site_Å": 0.12, "largest_move_of_a_host_atom_Å": 0.33, "the_cell's_moment_μB": 0, "highest_filled_orbital": {"eV": -0.23, "percent_on_the_guest": 0}, "lowest_empty_orbital": {"eV": 4.07, "percent_on_the_guest": 1}}, "-2": {"is_settled": false, "nearest_atoms_Å": {"O": [2.13, 2.21, 2.22, 2.45, 2.48, 2.49]}, "guest_off_its_site_Å": 0.22, "largest_move_of_a_host_atom_Å": 0.54, "the_cell's_moment_μB": 0, "highest_filled_orbital": {"eV": 1.86, "percent_on_the_guest": 32}, "lowest_empty_orbital": {"eV": 4.17, "percent_on_the_guest": 0}}}}, "DD-RSH-CAM": {"moments_and_shares": "Hirshfeld's and Voronoi's, in our DFT code", "nearest_atoms_of_the_replaced_atom_Å": {"O": [2.0, 2.0, 2.01, 2.22, 2.22, 2.23]}, "by_charge": {"+4": {"is_settled": false, "nearest_atoms_Å": {"O": [1.97, 2.01, 2.01, 2.07, 2.12, 2.16]}, "guest_off_its_site_Å": 0.39, "largest_move_of_a_host_atom_Å": 1.64, "the_cell's_moment_μB": 0, "highest_filled_orbital": {"eV": -0.17, "percent_on_the_guest": 0}, "lowest_empty_orbital": {"eV": 2.83, "percent_on_the_guest": 1}}, "0": {"is_settled": false, "nearest_atoms_Å": {"O": [2.02, 2.02, 2.03, 2.08, 2.11, 2.2]}, "guest_off_its_site_Å": 0.13, "largest_move_of_a_host_atom_Å": 0.34, "the_cell's_moment_μB": 0, "highest_filled_orbital": {"eV": -0.21, "percent_on_the_guest": 0}, "lowest_empty_orbital": {"eV": 4.74, "percent_on_the_guest": 2}}, "-2": {"is_settled": false, "nearest_atoms_Å": {"O": [2.11, 2.16, 2.18, 2.55, 2.56, 2.57]}, "guest_off_its_site_Å": 0.26, "largest_move_of_a_host_atom_Å": 0.46, "the_cell's_moment_μB": 0, "highest_filled_orbital": {"eV": 1.83, "percent_on_the_guest": 35}, "lowest_empty_orbital": {"eV": 4.87, "percent_on_the_guest": 1}}}}}, "structure": {"host": {"relaxed_in": "r²SCAN", "relaxed_by": "our DFT code", "cell": {"a": 5.734, "c": 14.243}, "sites": [["Pb", "3a", 0, 0, 0], ["Pb", "3a", 0, 0, 0.4975], ["Zr", "3a", 0, 0, 0.7297], ["Ti", "3a", 0, 0, 0.2297], ["O", "9b", 0.1667, 0.8333, 0.2936], ["O", "9b", 0.1768, 0.8232, 0.7988]], "starting_structure": "a calculated one from the Materials Project"}, "defect_in_r²SCAN": {"supercell_vectors_Å": [[5.734, -6.621, -4.748], [-2.867, 8.276, -4.748], [5.734, 6.621, 4.748]], "the_16_nearest_atoms_from_the_guest_by_charge_Å": {"+1, not settled": [["O", 0.17, 1.68, 1.1], ["O", -1.56, -0.76, 1.1], ["O", 1.44, -0.95, 1.14], ["O", -0.02, -1.67, -1.23], ["O", -1.37, 0.89, -1.29], ["O", 1.51, 0.72, -1.3], ["Pb", 0.31, 0.02, -3.3], ["Pb", -2.81, -1.64, -0.8], ["Pb", 0.18, 3.27, -0.78], ["Pb", 3.04, -1.55, -0.88], ["Pb", -2.73, 1.63, 1.54], ["Pb", 0.14, -3.38, 1.56], ["Pb", 2.95, 1.78, 1.53], ["Pb", 0.15, -0.01, 3.9], ["Ti", -2.78, 1.63, -2.27], ["Ti", 0.09, -3.29, -2.24]], "0, not settled": [["O", 0.19, 1.73, 1.05], ["O", 1.57, -0.78, 1.03], ["O", -1.46, -0.91, 1.08], ["O", -1.36, 0.85, -1.31], ["O", 0.16, -1.61, -1.34], ["O", 1.48, 0.85, -1.33], ["Pb", 0.27, 0.05, -3.29], ["Pb", 2.81, -1.61, -0.85], ["Pb", 0.19, 3.28, -0.83], ["Pb", 2.66, 1.54, 1.44], ["Pb", -2.89, -1.62, -0.83], ["Pb", 0.19, -3.26, 1.48], ["Pb", -2.91, 1.78, 1.5], ["Pb", 0.13, 0.05, 3.91], ["Ti", -2.75, 1.68, -2.29], ["Ti", 0.01, -3.3, -2.28]], "-2, not settled": [["O", 1.9, -0.71, 0.88], ["O", -1.33, -1.47, 1.02], ["O", 0.52, 1.96, 0.96], ["O", -1.37, 0.68, -1.79], ["O", 0.45, -1.72, -1.56], ["O", 1.59, 0.83, -1.58], ["Pb", 0.26, 0.02, -3.38], ["Pb", 2.87, -1.58, -1.07], ["Pb", -2.78, -1.79, -0.98], ["Pb", 0.34, 3.3, -1.02], ["Pb", 2.86, 1.5, 1.28], ["Pb", -2.86, 1.65, 1.28], ["Pb", 0.18, -3.42, 1.27], ["Pb", 0.11, -0.04, 3.78], ["Ti", -2.67, -1.72, 2.3], ["Ti", 0.16, 3.28, 2.28]]}}}, "notes": {"on all the methods": ["Charges from +4 to −2 were calculated, in a supercell of 60 atoms whose images lie 10.0 Å apart. There, at one mean-value k-point, away from Γ, VASP relaxed 39 defect structures with PBEsol, and then, with r²SCAN, the best at each charge that the defect held. A relaxation stops, often at its first step in the second functional, once it is predicted to gain under 4 meV more in the first or 8 meV in the second (16 after its first step), and that gain is counted. One that runs out of steps may have up to 50 meV left. The size correction (after Kumagai and Oba) uses a static permittivity of 30 to 177 by axis.", "At a charge of +4 at least one starting structure didn't settle, or moved atoms too far out for this cell, and is left out.", "An electron that might trap itself beside it wasn't sought.", "Only the nearest neighbours are listed, so longer bonds may be left out.", "Every value leaves out spin–orbit coupling, which in r²SCAN narrows the host's gap by 0.03 eV (1%).", "The host was relaxed with its symmetry kept. On a coarser k-mesh that both codes took, VASP's gap with the supercell's PAW files differs from our DFT code's in HSE06 by −0.056 eV (−1.4%), and in DD-RSH-CAM by +0.013 eV (+0.3%). The conduction-band bottom is set by our DFT code's gap, so depths below it from VASP's cells would change by as much against VASP's own.", "DD-RSH-CAM's share of exact exchange comes from the electronic permittivity in r²SCAN, and wasn't made self-consistent. Fitted to the screening in the random-phase approximation on r²SCAN's bands, its inverse range is 1.40 Å⁻¹.", "The search can miss a lower structure. In the quickest 59 settled defects of a random sample, twelve further random starting structures at each charge that they held lowered the least energy at some Fermi level by over 0.1 eV in 8, in r²SCAN's first supercell, and by up to 1.3 eV (26% of that gap). This record's search had no such random structures.", "To scale any error here, 0.1 eV is 2.6% of this crystal's gap in HSE06. The tests and other runs of ours that the methods' notes cite mostly used earlier builds of the programs."], "on r²SCAN": ["The band edges are HSE06's, by our DFT code, 3.9 eV apart, with the top placed by VASP. Aligned by the mean electrostatic potential, HSE06's valence-band top lies 0.43 eV below r²SCAN's, and its conduction-band bottom 0.46 eV above r²SCAN's, whose gap is 2.99 eV with the supercell's settings. Unless it is said below, a deep level stays put while those edges move, so its depth changes by that edge's shift.", "The defect's levels aren't settled, since at a charge of +4 a rearrangement reached the far half of the cell. Started from the same rearrangement, the perfect supercell gains nothing that matters in PBEsol, so the rearrangement is the defect's own, and reaches too far for this cell.", "The study goes on without counting those runs of the defect, so none of the numbers below is settled. As the Fermi level rises through the gap, the defect's charge goes from +1 to 0, then −2. (+1/0) lies 0.10 eV above the valence-band top and 3.78 eV below the conduction-band bottom: its hole traps itself on a single O (one with 2 Pb, 1 Sn and 1 Ti neighbours). That comes from the closed shell's own orbital, counted from the band edge, which avoids the self-interaction that spreads such a carrier. This level moves with that edge, so HSE06's shift is no part of its depth. This study doesn't try the perfect crystal, which may trap a hole as deeply by itself. (0/−2) isn't settled: at a charge of −1, its hole might trap itself in so polar a crystal, and no distortion that would trap it was calculated. Whatever that state's energy, the charges 0 and −2 cross 3.43 eV above the valence-band top and 0.45 eV below the conduction-band bottom. The charge of 0 may not be stable at all, since the state at a charge of −1 may lie lower.", "At a charge of 0, it has 6 O at 2.03 to 2.17 Å, where Zr had 6 O at 2.01 to 2.21 Å. At a charge of −2, it has 6 O at 2.20 to 2.40 Å, where Zr had 6 O at 2.01 to 2.21 Å. At a charge of +1 the defect has the trapped hole. 62% of its orbital is on one O, with 6% on another O nearby. The first O's bond to Sn, of 2.03 Å, lengthens by 0.03 Å, its bond to Ti, of 2.21 Å, hardly changes, and its 2 bonds to Pb, of 2.41 to 2.60 Å, lengthen by between 0.24 and 0.55 Å. The O moves 0.36 Å relative to those neighbours.", "Formation energy, not settled: 0.29 eV with the Fermi level in mid-gap (0.19 eV at the valence-band top and −0.61 eV at the conduction-band bottom), under the conditions of growth that favour the defect most, with chemical potentials, counted from the elements at 0 K, of −3.58 eV for Sn and −9.04 eV for Zr, in equilibrium with solid PbO from the Materials Project, solid Pb₂SnO₄ from the Materials Project and solid ZrO₂ from the Materials Project. Where the energy is below zero, the defect would form until it had moved the Fermi level. These energies put the crystal 31 meV per atom above its competing phases of other formulas, so it is taken as level with them, which narrows the chemical potentials' range or fixes them.", "These further numbers aren't settled. A state at a charge of +4 isn't counted, since a rearrangement reached the far half of the cell. If it is counted, then by r²SCAN's own states, at +4, +3, +2, 0 and −2, without the trapped one, (+4/0) lies 0.61 eV above the valence-band top. The distortion that traps the hole costs 0.81 eV, so that its light would peak at 2.97 eV. With a calculated band mass of 0.67 free-electron masses, a hydrogen-like model would bind the hole at a charge of −1 by under 0.01 eV.", "The chemical potentials rest on energies at 0 K in r²SCAN, by our DFT code, of the elements, the host and any competing phases, each relaxed within its symmetry and searched for lower magnetic states in small cells. Those phases were picked from lists of known and predicted crystals by earlier calculations and learned potentials' estimates, so one may have been missed. Unmeasured cells that seem to be only the host with a little of the guest weren't counted.", "The formation energy depends only on the difference between the two chemical potentials, and other pairs may give the same."], "on HSE06": ["The defect's levels aren't settled, since at a charge of +4 a rearrangement reached the far half of the cell. Started from the same rearrangement, the perfect supercell gains nothing that matters in PBEsol, so the rearrangement is the defect's own, and reaches too far for this cell. The study goes on without counting those runs of the defect, so none of the numbers below is settled.", "Our DFT code then relaxed the perfect cell and seven of the defect's structures in HSE06, on the same lattice. The perfect cell's atoms moved by up to 0.04 Å, which gained 0.07 eV, and the defect's structures were given the same moves beforehand. The valence-band top and the gap of 3.92 eV are HSE06's by our DFT code for the crystal's own cell, whose atoms were relaxed likewise, but on a k-mesh and with its symmetry kept. That widened the gap by 0.04 eV.", "At each structure's end our DFT code searched for a lower electronic state, with the net spin free. The atoms were held in that search, so it can miss a state that is lower only once they have moved. For the states that count it found none more than 0.03 eV lower.", "As the Fermi level rises through the gap, the defect's charge goes from +4 to 0, then −2. (+4/0) lies 0.35 eV above the valence-band top and 3.57 eV below the conduction-band bottom. It takes more than one electron at once (negative U), and there the charge +3 lies 0.48 eV higher, +2 lies 0.52 eV higher and +1 lies 0.54 eV higher. (0/−2) isn't settled: at a charge of −1, its hole might trap itself in so polar a crystal, and no distortion that would trap it was calculated. Whatever that state's energy, the charges 0 and −2 cross 3.39 eV above the valence-band top and 0.53 eV below the conduction-band bottom. The charge of 0 may not be stable at all, since the state at a charge of −1 may lie lower.", "Counting from the valence-band top, the study from r²SCAN's energies, in HSE06's gap of 3.88 eV on r²SCAN's structure, has (+1/0) at 0.10 eV; (0/−2) unsettled at 3.43 eV. That study's energy at a charge of +1 isn't plain r²SCAN's, whose self-interaction tends to spread a carrier. The trapped hole's energy is taken from its orbital, as calculated in the same structure without that carrier.", "At a charge of 0, it has 6 O at 2.02 to 2.19 Å, where Zr had 6 O at 2.00 to 2.23 Å. At a charge of −2, it has 6 O at 2.13 to 2.49 Å, where Zr had 6 O at 2.00 to 2.23 Å. At a charge of +4, it has 6 O at 1.99 to 2.17 Å, where Zr had 6 O at 2.00 to 2.23 Å, and lies 0.4 Å off the site, and one O atom has moved 1.6 Å off its site, and two O have formed a bond of 1.47 Å.", "The defect's own relaxation in HSE06 gained 0.10 eV at +4, 0.28 eV at +3, 0.07 eV at +2, 0.05 eV at +1, 0.03 eV at 0 and 0.13 eV at −2.", "At a charge of +4 the defect can capture an electron from the conduction-band bottom, which frees 3.08 eV. Its luminescence isn't settled, since its levels aren't, so these numbers are only for information. The atoms then move, by 8.6 amu^½ Å in mass-weighted distance, and give 1.33 eV to phonons, so the emission peaks at 1.76 eV. By the forces that set off that motion, the phonons' mean energy is 46 meV, and so the Huang–Rhys factor is 29. That makes the band 0.58 eV wide at half its height in the cold, and 0.69 eV at 300 K. The two states' parabolas cross 0.58 eV up, which is the classical barrier to capture without light. Any error in HSE06's gap passes into these energies. This capture is at the level (+4/+3), 0.84 eV above the valence-band top and 3.08 eV below the conduction-band bottom. That isn't among the levels above, since the state at a charge of +3 misses being stable by 0.48 eV where it comes nearest. In that state, with one unpaired electron and 80% of the atoms' spin on two O, it has 6 O at 1.96 to 2.37 Å, where Zr had 6 O at 2.00 to 2.23 Å, and lies 0.5 Å off the site, and one O atom has moved 1.7 Å off its site, and two O have formed a bond of 1.33 Å.", "These further numbers aren't settled. Another state at a charge of +4 isn't counted, since a rearrangement reached the far half of the cell before the hybrid's own relaxation. If it is counted, then by HSE06's own states, at +4, +3, +2, +1, 0 and −2, (+4/0) lies 0.55 eV above the valence-band top.", "This Sn has no valence electron left to give once the defect's charge is 0, so at +4 the further holes are on the host's atoms."], "on DD-RSH-CAM": ["The defect's levels aren't settled, since at a charge of +4 a rearrangement reached the far half of the cell. Started from the same rearrangement, the perfect supercell gains nothing that matters in PBEsol, so the rearrangement is the defect's own, and reaches too far for this cell. The study goes on without counting those runs of the defect, so none of the numbers below is settled.", "Our DFT code then relaxed the perfect cell and seven of the defect's structures in DD-RSH-CAM, on the same lattice. The perfect cell's atoms moved by up to 0.06 Å, which gained 0.17 eV, and the defect's structures were given the same moves beforehand. The valence-band top and the gap of 4.42 eV are DD-RSH-CAM's by our DFT code for the crystal's own cell, whose atoms were relaxed likewise, but on a k-mesh and with its symmetry kept. That widened the gap by 0.05 eV. DD-RSH-CAM's share of exact exchange falls from 100% at short range to 16% at long range, which is the inverse of the crystal's electronic permittivity, and is half way between at 0.3 Å. Where a band edge is made of d levels whose shell isn't full, DD-RSH-CAM's gap can be far too wide: by 1 to 3 eV in the monoxides from MnO to NiO (Liu et al., 2020, J. Phys.: Condens. Matter 32, 015502). In our tests it is 0.7 eV too wide in TiO₂, whose shell is empty, and in LiCoO₂, whose cobalt has no moment, it is 6.5 eV where HSE06 gives 4.2.", "At each structure's end our DFT code searched for a lower electronic state, with the net spin free. The atoms were held in that search, so it can miss a state that is lower only once they have moved. For the states that count it found none more than 0.03 eV lower.", "As the Fermi level rises through the gap, the defect's charge goes from +4 to 0, then −2. (+4/0) lies 0.62 eV above the valence-band top and 3.79 eV below the conduction-band bottom. It takes more than one electron at once (negative U), and there the charge +3 lies 0.31 eV higher, +2 lies 0.44 eV higher and +1 lies 0.30 eV higher. (0/−2) isn't settled: at a charge of −1, its hole might trap itself in so polar a crystal, and no distortion that would trap it was calculated. Whatever that state's energy, the charges 0 and −2 cross 3.63 eV above the valence-band top and 0.79 eV below the conduction-band bottom. The charge of 0 may not be stable at all, since the state at a charge of −1 may lie lower.", "Counting from the valence-band top, the study from r²SCAN's energies, in HSE06's gap of 3.9 eV, has (+1/0) at 0.10 eV; (0/−2) unsettled at 3.43 eV. That puts (+1/0) 3.78 eV below HSE06's conduction-band bottom. That study's energy at a charge of +1 isn't plain r²SCAN's, whose self-interaction tends to spread a carrier. The trapped hole's energy is taken from its orbital, as calculated in the same structure without that carrier.", "At a charge of 0, it has 6 O at 2.02 to 2.20 Å, where Zr had 6 O at 1.99 to 2.24 Å. At a charge of −2, it has 5 O at 2.11 to 2.56 Å, where Zr had 6 O at 1.99 to 2.24 Å (of which 1 O is now 2.57 Å away), and lies 0.3 Å off the site. At a charge of +4, it has 6 O at 1.97 to 2.16 Å, where Zr had 6 O at 1.99 to 2.24 Å, and lies 0.4 Å off the site, and one O atom has moved 1.6 Å off its site, and two O have formed a bond of 1.45 Å.", "The defect's own relaxation in DD-RSH-CAM gained 0.25 eV at +4, 0.59 eV at +3, 0.17 eV at +2, 0.14 eV at +1, 0.05 eV at 0 and 0.30 eV at −2.", "At a charge of +4 the defect can capture an electron from the conduction-band bottom, which frees 3.49 eV. Its luminescence isn't settled, since its levels aren't, so these numbers are only for information. The atoms then move, by 8.7 amu^½ Å in mass-weighted distance, and give 1.63 eV to phonons, so the emission peaks at 1.86 eV. By the forces that set off that motion, the phonons' mean energy is 45 meV, and so the Huang–Rhys factor is 36. That makes the band 0.64 eV wide at half its height in the cold, and 0.76 eV at 300 K. The two states' parabolas cross 0.53 eV up, which is the classical barrier to capture without light. Any error in DD-RSH-CAM's gap passes into these energies. This capture is at the level (+4/+3), 0.93 eV above the valence-band top and 3.49 eV below the conduction-band bottom. That isn't among the levels above, since the state at a charge of +3 misses being stable by 0.31 eV where it comes nearest. In that state, with one unpaired electron and 85% of the atoms' spin on two O, it has 5 O at 1.95 to 2.13 Å, where Zr had 6 O at 1.99 to 2.24 Å (of which 1 O is now 2.41 Å away), and lies 0.6 Å off the site, and one O atom has moved 1.8 Å off its site, and two O have formed a bond of 1.31 Å.", "These further numbers aren't settled. Another state at a charge of +4 isn't counted, since a rearrangement reached the far half of the cell before the hybrid's own relaxation. If it is counted, then by DD-RSH-CAM's own states, at +4, +3, +2, +1, 0 and −2, (+4/0) lies 0.73 eV above the valence-band top.", "This Sn has no valence electron left to give once the defect's charge is 0, so at +4 the further holes are on the host's atoms."]}, "run_times": ["HSE06 single point, with a search for lower states, in our DFT code, 2 runs (60 atoms): 232 to 261 s each on 8 vCPUs (AMD EPYC).", "HSE06 relaxation, with a search for lower states, in our DFT code, 9 runs (60 atoms): 218 to 4,579 s each on 8 vCPUs (AMD EPYC, Intel Xeon).", "HSE06 band edges of the host in our DFT code (10 atoms): 26 s on 16 vCPUs (AMD EPYC).", "HSE06 relaxation of the host's own cell in our DFT code (10 atoms): 149 s on 8 vCPUs (Intel Xeon).", "HSE06 band edges of the host in our DFT code (10 atoms): 80 s on 8 vCPUs (Intel Xeon).", "DD-RSH-CAM single point, with a search for lower states, in our DFT code, 2 runs (60 atoms): 400 to 562 s each on 8 vCPUs (AMD EPYC).", "DD-RSH-CAM relaxation, with a search for lower states, in our DFT code, 9 runs (60 atoms): 348 to 7,100 s each on 8 vCPUs (AMD EPYC, Intel Xeon).", "DD-RSH-CAM band edges of the host in our DFT code (10 atoms): 46 s on 16 vCPUs (AMD EPYC).", "DD-RSH-CAM relaxation of the host's own cell in our DFT code (10 atoms): 126 s on 8 vCPUs (AMD EPYC).", "DD-RSH-CAM band edges of the host in our DFT code (10 atoms): 94 s on 8 vCPUs (AMD EPYC)."]}